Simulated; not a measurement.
{"formula": "BaGa3Cr9O19", "space_group": "P6_3mc", "property": "band gap and magnetic moments under pressure", "method": {"name": "r²SCAN+U (U = 1 eV on Cr), from cells of slightly less and more volume with the shape and atoms relaxed, at 0 K", "program": "dft", "known_error": "In our tests of r²SCAN on nine mostly stiff crystals without moments, the gap's dE/d ln V was on average 1.0 eV from the measured one and its dE/dP 7 meV per GPa, though a soft crystal's error per GPa can be many times that, and those tests say nothing of a magnet's slopes."}, "notes": ["The remaining notes are on the crystal's structure and ground state.", "In our tests on oxides, the gap in r²SCAN with a U missed measured ones by 0.5 eV on average, and was about as often too wide as too narrow.", "r²SCAN+U can choose the wrong magnetic order, or give one to a crystal that really has none."], "caution": "The crystal's structure or ground state is in some doubt; see the notes after the results.", "values": {"gap_slope_with_pressure_meV_per_GPa": null, "gap_slope_with_log_volume_eV": null, "least_direct_gap_slope_with_log_volume_eV": null, "log_moment_slope_with_log_volume": null, "hydrostatic_bulk_modulus_GPa": null}, "structure": {"cell": {"a": 5.815, "c": 22.897}, "sites": [["Ba", "2b", "1/3", "2/3", 0.0006], ["Ga", "2a", 0, 0, 0.0114], ["Ga", "2b", "1/3", "2/3", 0.2803], ["Ga", "2b", "1/3", "2/3", 0.7249], ["Cr", "2a", 0, 0, 0.2522], ["Cr", "2b", "1/3", "2/3", 0.444], ["Cr", "2b", "1/3", "2/3", 0.5609], ["Cr", "6c", 0.1675, 0.8325, 0.8588], ["Cr", "6c", 0.1687, 0.8313, 0.146], ["O", "2a", 0, 0, 0.101], ["O", "2a", 0, 0, 0.4014], ["O", "2b", "1/3", "2/3", 0.1976], ["O", "2b", "1/3", "2/3", 0.8068], ["O", "6c", 0.1569, 0.8431, 0.7], ["O", "6c", 0.1569, 0.8431, 0.304], ["O", "6c", 0.1816, 0.8184, 0.5033], ["O", "6c", 0.4957, 0.5043, 0.1035], ["O", "6c", 0.4968, 0.5032, 0.9012]], "relaxed_in": "r²SCAN+U (U = 1 eV on Cr)", "starting_structure": "a guess, made by putting other elements into another crystal's structure, and relaxing or resizing it with learned potentials"}, "ground_state": {"method": "r²SCAN+U", "program": "dft", "energy_above_hull_meV_per_atom": 0, "band_gap_eV": 2.26, "magnetic_order": "antiferromagnetic"}, "notes_on_the_results": {"notes": ["Under pressure the structure rearranges, with atoms moving by up to 0.16 Å, so the numbers that follow may be far off, and don't count as results. With 2% less and more volume (steps of 0.02 in ln V), and the shape and atoms relaxed, in the same magnetic order, the pressure changes by +3.72 and −3.51 GPa, which is a bulk modulus of 181 GPa. Each 1% of volume changes a by 0.23% and c by 0.55%. The r²SCAN+U gap changes by +32 meV when squeezed and by −5 meV when stretched. Those make no single slope. The squeezed side alone gives a dE/d ln V of −1.61 eV and the stretched side −0.27, and neither counts as a result. The least direct gap changes by +32 meV when squeezed and by −5 meV when stretched. Those make no single slope. The squeezed side alone gives a dE/d ln V of −1.61 eV and the stretched side −0.27, and neither counts as a result. The integral of the spin density's size, which is 0.85 μB per atom, changes by −0.38% when squeezed and by +0.38% when stretched, so d ln m/d ln V is 0.19.", "The remaining notes are on the crystal's structure and ground state.", "In its magnetic order, a distortion strains the crystal by up to 0.2% and shifts atoms by up to 0.02 Å, which is averaged out in the structure that is given."]}, "run_times": {"this_property": ["r²SCAN+U relaxation in a fixed cell, 9 runs (128 atoms, 30 k-points, spin-polarised): from 5.0 min (4 steps) to 17 min (6 steps) on 16 vCPUs, summing to 1.9 h.", "r²SCAN+U single point with band energies, 3 runs (128 atoms, 30 k-points, bands at 32 k-points, spin-polarised): 13 to 15 min each on 16 vCPUs (Intel Xeon), summing to 41 min.", "Together these used 41 vCPU-hours."]}}